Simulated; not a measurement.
{"formula": "Sr3GeN3", "space_group": "R-3", "property": "band gap", "method": {"name": "HSE06, without phonons or spin–orbit coupling, but for the values that name the coupling", "program": "dft"}, "notes": ["HSE06's band edges were sought on its k-mesh, at points where the ground state's bands lie at or near their edges, and where its own levels pointed to a narrower gap. So a place that symmetry doesn't fix is usually taken from those bands, and is only rough.", "Coordinates of k are in the reciprocal axes of the conventional cell."], "structure": {"cell": {"a": 9.677, "c": 9.803}, "sites": [["Sr", "18f", 0.0504, 0.2801, 0.1723], ["Ge", "6c", 0, 0, 0.3698], ["N", "18f", 0.0408, 0.2051, 0.6927]], "relaxed_in": "r²SCAN", "starting_structure": "a calculated one from the Open Quantum Materials Database"}, "values": {"band_gap_eV": 0.79, "gap_type": "indirect", "valence_top_at": "near k = (0, 0, 0.62)", "conduction_bottom_at": "Γ", "least_direct_gap_eV": 1.17, "least_direct_gap_at": "near k = (0, 0, 0.43)", "band_gap_with_spin_orbit_eV": 0.79}, "ground_state": {"method": "r²SCAN", "program": "dft", "energy_above_hull_meV_per_atom": 0, "band_gap_eV": 0.43, "magnetic_order": "none"}, "notes_on_the_results": {"notes": ["Spin–orbit coupling doesn't change the gap in r²SCAN on this structure, and so is taken not to change HSE06's."], "on_the_method": {"known_error": "In our tests on 27 semiconductors to which it gave under 1 eV, HSE06 missed the measured gap by 0.2 eV on average."}}, "run_times": {"this_property": ["HSE06 single point with band energies (14 atoms, 81 k-points, bands at 5 k-points): 39 s on 16 vCPUs (AMD EPYC).", "r²SCAN+SOC single point with band energies (14 atoms, 81 k-points, with a search for the band edges over many further k-points): 16 s on 16 vCPUs (AMD EPYC).", "Together these used 15 vCPU-minutes.", "Of these, the runs added for a study of the band edges with spin–orbit coupling (methods run: r²SCAN+SOC) used 4.3 vCPU-minutes.", "A calculation may also rest on runs that weren't added for it."]}}